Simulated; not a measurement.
{"film": "amorphous Ga–Zn oxide (Ga:Zn = 5:1)", "defect": "an oxygen vacancy", "method": "Plane-wave PAW DFT in VASP 6.6.1, with the potentials In_d, Ga_d_GW, Zn, O and H, at 450 eV, in a periodic amorphous cell of about 72 metal atoms, made self-consistent at the one k-point (¼, ¼, ¼). Each run begins with a rough one in PBEsol, which in a charged cell gives a BRMIX warning, as it starts from neutral atoms. Every run is a single point at a structure that r²SCAN relaxed in our DFT code, in a cell that a learned potential had quenched. A defect's structure is a minimum from a search about one site. It needn't be the lowest there, nor its charge the stable one. The cell has one defect for about 100 O, and a uniform background cancels any charge. Its O are matched to the perfect film's by the least movement, which also names any vacant site, and a distance from the defect is from the nearest of that site and its H. r²SCAN and LAK are meta-GGAs, and HSE06 is a screened hybrid. A hyperfine coupling, as ESR or ENDOR sees it, is between the cell's one unpaired electron and a nucleus, with the atoms at rest, scalar relativity and no spin–orbit coupling. It has an isotropic (Fermi contact) part and a dipolar one, and its principal values include both. The core's polarisation is included for O, and left out for the metals. The nuclear g-factors are 5.586 for ¹H, −0.758 for ¹⁷O, 1.231 for ¹¹⁵In, 1.344 for ⁶⁹Ga and 0.350 for ⁶⁷Zn, from PySCF's table. An atom's spin is that within its own sphere, so the atoms' spins add up to less than one, and H's small sphere holds only about 37% of a neutral H atom's. The spread is the share of the atoms over which the spin lies, by the participation ratio of their spins' sizes. The pattern's standard deviation is that in field of all the ESR lines together, resolved splittings included, from the couplings of all the cell's In, Ga and H, taken as those isotopes, over all directions, at a g of 2 and in a much greater field. It isn't one line's width, and where one nucleus gives most of it, ESR may see separate lines. In, Ga and Zn count as bonded to O within 2.65, 2.35 and 2.5 Å, and to H within 2.45, 2.2 and 2.25, and H to O within 1.3.", "film's_making": "The film is modelled by 8 cubic, periodic and stoichiometric cells of 174 atoms, with no surface and no hydrogen of their own. A learned potential cooled each from a melt, at 10 K/ps from 1,900 to 700 K, at no pressure. r²SCAN relaxed the cells to zero pressure, though a cube keeps a shear stress of about 1 GPa, and aged them: it put a vacancy (neutral, and +2) or a proton at each O, or a hydride beside each metal atom, relaxed, undid that and relaxed again, and kept any form that was over 0.04 eV lower with no O–O or metal–metal bond. A wider search can still find lower ones. A sputtered or ALD film isn't made so, and its structure may differ.", "known_errors": "Such a form is almost never the stable one, and many sites have none. Of about 2,100, 99% lay over the mean of the two neighbouring charges in HSE06, and a neutral H atom by 1.7 to 3.2 eV. In eight small radicals in r²SCAN, each element's largest principal values were on average within 3% of those of PySCF with all electrons. In another, whose spin lies in a p orbital of O, r²SCAN's isotropic part there was 50% too large, and HSE06's 4%. At a Zn with spin in its d shell, the core's term that is left out can exceed the isotropic coupling. In six defects' cells in r²SCAN, four k-points moved the largest isotropic coupling by at most 3%, though in three the gap closed, so a larger cell, which wasn't tried, might not hold the electron so. LAK's and HSE06's values are at r²SCAN's structure, and would differ at their own. No second code has repeated a film.", "lab_check": "Against the largest principal values at ten nuclei, of interstitial Zn in ZnSe, H in CaF₂, muonium in MgO and the radicals ZnH, GaO and InO, HSE06's median miss was 5%, with eight within 30%, which passes our bars of 15% and three quarters. r²SCAN's was 5%, and LAK's 6%. But the only Ga and In among them, in GaO and InO, were 46 and 68% too small in HSE06, 30 and 44% in r²SCAN, and 10 and 12% in LAK. We found no measured coupling of a vacancy, or in a film.", "series": "Hyperfine couplings: oxygen vacancies in amorphous Ga–Zn oxide (Ga:Zn = 5:1)", "cell": {"name": "cell 4, site 147", "atoms_with_no_defect": "Ga60 Zn12 O102", "side_Å": 12.78, "film's_density_g/cm³": 5.2}, "charge": "+1", "metals_about_the_vacant_site_in_the_perfect_film": "Ga3", "atoms_within_4_Å_of_the_defect_or_described_below,_by_their_numbers_in_this_cell,_xyz_in_Å": "the vacant site: 0.00 0.00 0.00; Ga 26: -1.80 0.22 0.21; O 137: 0.86 0.69 -1.54; Ga 9: 1.62 -0.95 -0.89; O 148: 1.59 -1.50 0.84; O 121: -1.27 1.58 1.31; Ga 52: 0.44 2.14 1.40; O 112: -2.21 1.00 -1.64; Ga 49: -0.55 1.12 -2.79; O 86: 1.63 1.06 2.40; Ga 50: 2.41 1.64 -1.09; O 141: -0.97 -0.80 -2.89; O 113: 3.22 0.05 -0.54; O 104: 2.03 2.67 0.40; Zn 68: 3.02 -0.28 1.57; Ga 7: 0.95 -2.45 2.23; O 155: 1.55 -2.13 -2.24; O 74: 0.03 -1.34 3.37; O 146: -2.87 -1.89 -1.19; O 157: -3.58 -0.28 0.78; Ga 39: -0.05 -2.32 -3.17; Ga 57: -2.81 -0.76 -2.64; O 134: -0.18 3.95 -0.01; Ga 6: -3.43 2.36 -2.01; Ga 33: -1.67 3.52 2.85; Ga 25: -4.21 -0.05 2.49", "electrons": "one more than O²⁻, OH⁻, H⁻ and H₂ need", "spin's_spread": {"r²SCAN": 0.019, "LAK": 0.02, "HSE06": 0.017}, "atom_with_the_most_spin_in_its_sphere": {"r²SCAN": "Ga 26", "LAK": "Ga 26", "HSE06": "Ga 26"}, "nuclei,_which_are_any_H_and_the_atoms_with_the_most_spin_or_contact_density": [{"nucleus": "⁶⁹Ga of atom 26", "neighbours": "O at 1.83, 1.93 and 2.05 Å; nearest metal Ga at 3.18 Å", "from_the_defect_Å": 1.82, "in_the_perfect_film": "O at 1.83, 1.87, 1.89 and 1.89 Å; nearest metal Ga at 2.76 Å", "moved_from_there_Å": 0.37, "spin_in_s,_p_and_d": {"r²SCAN": "0.215 0.118 0.002", "LAK": "0.218 0.114 0.000", "HSE06": "0.224 0.119 0.005"}, "isotropic_coupling_MHz": {"r²SCAN": 4263, "LAK": 4417, "HSE06": 4409}, "principal_values_MHz": {"r²SCAN": [4191, 4192, 4406], "LAK": [4341, 4341, 4569], "HSE06": [4335, 4336, 4557]}}, {"nucleus": "¹⁷O of atom 121", "neighbours_(and_how_many_O_each_metal_has)": "Ga at 1.80 Å (4 O), Ga at 1.83 Å (3 O)", "from_the_defect_Å": 2.41, "in_the_perfect_film": "Ga at 1.83 Å (4 O), Ga at 1.87 Å (4 O), Ga at 1.99 Å (5 O)", "moved_from_there_Å": 0.3, "spin_in_s,_p_and_d": {"r²SCAN": "0.008 0.086 0.000", "LAK": "0.008 0.092 0.000", "HSE06": "0.008 0.085 0.000"}, "isotropic_coupling_MHz": {"r²SCAN": -68, "LAK": -70, "HSE06": -67}, "principal_values_MHz": {"r²SCAN": [-50, -52, -104], "LAK": [-52, -53, -104], "HSE06": [-49, -50, -102]}}, {"nucleus": "¹⁷O of atom 157", "neighbours_(and_how_many_O_each_metal_has)": "Ga at 1.84 Å (4 O), Ga at 1.85 Å (4 O), Ga at 1.93 Å (3 O)", "from_the_defect_Å": 3.67, "in_the_perfect_film": "Ga at 1.83 Å (4 O), Ga at 1.86 Å (4 O), Ga at 1.94 Å (5 O)", "moved_from_there_Å": 0.29, "spin_in_s,_p_and_d": {"r²SCAN": "0.006 0.037 0.000", "LAK": "0.006 0.041 0.000", "HSE06": "0.007 0.037 0.000"}, "isotropic_coupling_MHz": {"r²SCAN": -58.8, "LAK": -58.3, "HSE06": -60.4}, "principal_values_MHz": {"r²SCAN": [-50.8, -50.9, -74.6], "LAK": [-50.2, -50.5, -74.1], "HSE06": [-52.4, -52.6, -76.3]}}, {"nucleus": "⁶⁹Ga of atom 6", "neighbours": "O at 1.82, 1.84, 1.87 and 1.88 Å; nearest metal Ga at 3.08 Å", "from_the_defect_Å": 4.63, "in_the_perfect_film": "O at 1.83, 1.83, 1.87 and 1.88 Å; nearest metal Ga at 3.00 Å", "moved_from_there_Å": 0.2, "spin_in_s,_p_and_d": {"r²SCAN": "0.005 0.003 0.000", "LAK": "0.004 0.003 0.000", "HSE06": "0.004 0.003 0.000"}, "isotropic_coupling_MHz": {"r²SCAN": 90.6, "LAK": 80.5, "HSE06": 78.5}, "principal_values_MHz": {"r²SCAN": [88.2, 88.2, 95.3], "LAK": [78.0, 78.1, 85.4], "HSE06": [76.0, 76.1, 83.4]}}, {"nucleus": "⁶⁹Ga of atom 33", "neighbours": "O at 1.84, 1.86, 1.86 and 1.97 Å; nearest metal Ga at 2.85 Å", "from_the_defect_Å": 4.83, "in_the_perfect_film": "O at 1.87, 1.89, 1.95, 1.99 and 2.07 Å; nearest metal Ga at 2.90 Å", "moved_from_there_Å": 0.39, "spin_in_s,_p_and_d": {"r²SCAN": "0.001 0.001 0.001", "LAK": "0.001 0.001 0.001", "HSE06": "0.001 0.001 0.001"}, "isotropic_coupling_MHz": {"r²SCAN": 27.7, "LAK": 19.2, "HSE06": 17.4}, "principal_values_MHz": {"r²SCAN": [25.8, 26.4, 31.0], "LAK": [17.3, 17.9, 22.6], "HSE06": [15.6, 16.1, 20.5]}}, {"nucleus": "⁶⁹Ga of atom 25", "neighbours": "O at 1.80, 1.82, 1.84 and 1.88 Å; nearest metal Ga at 3.01 Å", "from_the_defect_Å": 4.89, "in_the_perfect_film": "O at 1.81, 1.83, 1.86 and 1.86 Å; nearest metal Ga at 2.84 Å", "moved_from_there_Å": 0.11, "spin_in_s,_p_and_d": {"r²SCAN": "0.001 0.001 0.001", "LAK": "0.001 0.001 0.001", "HSE06": "0.001 0.001 0.001"}, "isotropic_coupling_MHz": {"r²SCAN": 25.8, "LAK": 20.3, "HSE06": 22.1}, "principal_values_MHz": {"r²SCAN": [24.5, 25.0, 27.9], "LAK": [19.0, 19.5, 22.4], "HSE06": [20.8, 21.3, 24.3]}}], "ESR_pattern's_standard_deviation_mT": {"whole": {"r²SCAN": 170.4, "LAK": 176.5, "HSE06": 176.2}, "without_the_nucleus_that_adds_most": {"r²SCAN": 4.2, "LAK": 3.7, "HSE06": 3.5}}, "run_times": ["r²SCAN single point with spin, and hyperfine couplings, in VASP (173 atoms): 1,707 s on 16 vCPUs (AMD EPYC).", "LAK single point with spin, and hyperfine couplings, in VASP (173 atoms): 2,582 s on 16 vCPUs (Intel Xeon).", "HSE06 single point with spin, and hyperfine couplings, in VASP (173 atoms): 3,079 s on 32 vCPUs (Intel Xeon)."]}